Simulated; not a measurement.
{"title": "Diffusion of Bi through ScAl, by Al vacancies", "series": ["Bi in intermetallic compounds, on a host atom's site", "Guests in ScAl, on the Al site"], "method": "Plane-wave PAW DFT in our DFT code, in a neutral periodic cell of the ideal crystal, of fixed size, at 0 K, with no zero-point energy or spin–orbit coupling. The learned potential PET-OMat-S 1.0 proposed starting structures, and gives none of the values. r²SCAN relaxed them with quicker settings: a 2×2×2 k-mesh, a smearing of 0.2 eV, coarser grids, larger cores for a host's late metals, and plane waves that fade out around 390 eV. r²SCAN's energies are single points at those structures, on a 5×5×5 mesh (interpolated from a coarser one) with that cutoff at 390 eV and a search for lower electronic and magnetic states, and are extrapolated from a smearing of 0.1 eV to none. PBEsol, RPBE and optB86b-vdW gave single points on the coarse mesh, with spin only where r²SCAN has moments and with those structures stretched to each one's own lattice, and take r²SCAN's correction for the mesh.", "search": "The potential found 9 forms and tried 40 paths between them. r²SCAN then made 9 relaxations, screened the saddles that could matter by single points, and made 2 climbing-image elastic bands, from bent starts. No saddle's vibrations were calculated. The search allows one vacancy, within 6.1 Å of the guest, and at most one host atom on a wrong site, so it leaves out clusters of vacancies. This is diffusion through the perfect lattice, while in a real film grain boundaries are often much faster.", "definitions": "The migration barrier is the highest saddle of the lowest path found on which the guest can travel without end, over the defect's lowest form. The pair has to travel as a whole, so the vacancy must also get round the guest, or leave it and come back. A binding energy is positive where the two attract. The activation energies are the highest saddle over the lone guest on its site, with and without the cost of making the vacancy, and hold at low temperature while few guests are paired. But where a vacancy costs less than the binding energy, most guests on these sites are paired in equilibrium, so the one with equilibrium vacancies counts from the pair, and equals the migration barrier. Clusters aren't allowed for. A guest that prefers another sort of site has to pay that difference too. A removed host atom goes to a reservoir at either of two limits. Each is where the host meets that pure element (hexagonal close-packed Sc; face-centred cubic Al) or, if that comes first, where the other element's vacancies cost nothing. Each method has its own limits, which are named as in r²SCAN. These are outer bounds, which ignore antisites, the host's other compounds and any that the guest would form. A relaxation volume is by how much the defect would swell a free crystal, and directions are on the conventional cell's three axes.", "known_errors": "Against measurements, the main method's activation energies with equilibrium vacancies, taken at a pure element's chemical potential or midway between the two and not at these records' narrower limits, were 51% off on average (2.25 eV, and at worst 101% too high, for Mo in MoSi₂) for 10 cases in TiC, ZrC, NbC, NiAl, MoSi₂, TiSi₂, CoSi₂ and TiN, and 9 were too high. That misses our mark for the values. The other functionals erred alike. The cell's size and the search's limits explain a part. The rest, which wasn't tested, is probably that real samples are off stoichiometry, and diffuse by clusters of defects or along boundaries. So diffusion in a real film may be many decades faster. The barrier wasn't checked apart from the other terms. In tests, a final mesh 1.6 times as dense moved 9 barriers by 0.01 eV on average (0.4% of their size, and 0.03 eV at most), and 21 vacancies' formation energies by 0.03 eV on average (1.4% of their size, and 0.13 eV at most). Cells of twice the size moved 14 barriers by 0.09 eV on average (3.0% of their size, and 0.39 eV at most), and 12 vacancies' formation energies by 0.07 eV on average (2.3% of their size, and 0.29 eV at most). VASP in our DFT code's place moved 7 barriers by 0.01 eV on average (0.3% of their size, and 0.02 eV at most), and 4 vacancies' formation energies by 0.01 eV on average (0.3% of their size, and 0.02 eV at most). The search can miss a lower path or form. Of 53 routes that a test searched again, twice as hard and with other potentials, 4 ended with a saddle or a resting form over 0.1 eV lower, and 2 with one that much higher, by up to 23% of the barrier. Binding energies are less sure in proportion. The denser mesh moved 7 of them by 0.03 eV on average (9% of their size, and 0.06 eV at most), and the larger cells moved 10 by 0.04 eV (10%, and 0.14 eV at most).", "doubts": ["Some of these results are doubtful; see the notes after them."], "host": {"name": "ScAl", "structure": "CsCl type", "space_group": "Pm-3m (221)", "r²SCAN lattice constants, Å": [3.371, 3.371, 3.371], "r²SCAN bulk modulus, GPa": 81, "supercell": "108 sites, at least 14.3 Å from their images", "formation energy, eV per atom": {"r²SCAN": -0.49, "PBEsol": -0.47, "RPBE": -0.43, "optB86b-vdW": -0.48}, "r²SCAN mean Bader charges, e": {"Sc": 1.28, "Al": -1.28}, "r²SCAN chemical potentials, in eV from the pure elements'": {"Sc-rich": {"Sc": 0.0, "Al": -0.98}, "Al-rich": {"Sc": -0.98, "Al": 0.0}}}, "values": {"migration barrier, eV": {"r²SCAN": 2.69, "PBEsol": 2.53, "RPBE": 2.34, "optB86b-vdW": 2.41}, "vacancy's formation energy, eV": {"against pure Al": {"r²SCAN": 1.44, "PBEsol": 1.51, "RPBE": 1.24, "optB86b-vdW": 1.44}, "Sc-rich": {"r²SCAN": 0.45, "PBEsol": 0.58, "RPBE": 0.38, "optB86b-vdW": 0.49}, "Al-rich": {"r²SCAN": 1.44, "PBEsol": 1.51, "RPBE": 1.24, "optB86b-vdW": 1.44}}, "activation energy with equilibrium vacancies, eV": {"Sc-rich": {"r²SCAN": 2.71, "PBEsol": 2.77, "RPBE": 2.41, "optB86b-vdW": 2.57}, "Al-rich": {"r²SCAN": 3.69, "PBEsol": 3.7, "RPBE": 3.27, "optB86b-vdW": 3.52}}, "binding energy of the lowest pair, eV": {"r²SCAN": 0.44, "PBEsol": 0.35, "RPBE": 0.31, "optB86b-vdW": 0.33}, "activation energy at a fixed concentration of vacancies, eV": {"r²SCAN": 2.26, "PBEsol": 2.19, "RPBE": 2.03, "optB86b-vdW": 2.08}, "r²SCAN binding energy of a pair 5.84 Å apart, partly with the quicker settings, eV": 0.15, "the path's highest hop that moves the guest": {"in which": "the guest moves 3.07 Å", "its top over the lowest pair, eV": {"r²SCAN": 1.94, "PBEsol": 1.88, "RPBE": 1.63, "optB86b-vdW": 1.8}}, "directions": "That barrier is for travel in all three dimensions.", "agreement": "r²SCAN, PBEsol, RPBE and optB86b-vdW put the migration barrier from 2.34 to 2.69 eV, a spread of 13% of r²SCAN's value."}, "rates": {"about": "Each is log₁₀ of a rate in s⁻¹, as ν exp(−E/kT) with that functional's energy. ν is 6.4 THz, the frequency in a sine-shaped well of the limiting hop's r²SCAN height, length and mass. That leaves out the entropy and the number of equivalent hops, which can add two or more decades, and an error of 0.1 eV is 0.75 decades at 400 °C.", "one pair's passages over the highest saddle": {"100 °C": {"r²SCAN": -23.6, "PBEsol": -21.4, "RPBE": -18.8, "optB86b-vdW": -19.8}, "400 °C": {"r²SCAN": -7.4, "PBEsol": -6.2, "RPBE": -4.7, "optB86b-vdW": -5.3}, "800 °C": {"r²SCAN": 0.2, "PBEsol": 0.9, "RPBE": 1.8, "optB86b-vdW": 1.5}}}, "the lowest form, in r²SCAN": {"form": "The guest is on a site of Al, 0.15 Å from its centre. Empty site: Al (3.2 Å from the guest).", "guest's nearest atoms' distances, Å": {"Sc": [2.93, 2.93, 2.94, 2.94, 3.01, 3.01, 3.01, 3.01], "Al": [3.46, 3.46, 3.46, 3.47, 3.61]}, "guest's Bader charge, e": -1.67, "guest's Bader volume, Å³": 34.7, "guest's moment, μB": 0.0, "relaxation volume, Å³": 9.3, "atoms around the guest (x y z from it, Å)": "Sc -1.72 -1.63 -1.72; Sc 1.72 -1.63 -1.73; Sc 1.72 -1.63 1.73; Sc -1.72 -1.63 1.73; Sc 1.69 1.83 -1.69; Sc -1.69 1.83 -1.68; Sc 1.69 1.83 1.69; Sc -1.69 1.83 1.69; Al 3.46 0.12 0.00; Al 0.00 0.13 -3.46; Al -3.46 0.12 0.00; Al 0.00 0.13 3.47"}, "the highest saddle, in r²SCAN": {"on a hop in which": "an atom of Al moves 3.41 Å", "that atom's nearest atoms' distances, Å": {"Sc": [2.63, 2.63, 2.67, 2.67]}, "guest's nearest atoms' distances, Å": {"Sc": [2.95, 2.95, 2.96, 2.96, 3.0, 3.0, 3.05, 3.05], "Al": [3.37, 3.51, 3.52, 3.54, 3.54, 3.75]}, "guest's Bader charge, e": -1.61, "guest's Bader volume, Å³": 34.0, "guest's moment, μB": 0.0, "relaxation volume, Å³": 20.9, "atoms around the guest (x y z from it, Å)": "Sc 1.65 1.70 -1.76; Sc 1.65 -1.71 -1.75; Sc 1.53 1.88 1.70; Sc 1.52 -1.89 1.70; Sc -1.80 1.76 1.62; Sc -1.80 -1.77 1.62; Sc -1.81 1.65 -1.81; Sc -1.81 -1.66 -1.81; Al -0.15 0.00 3.37"}, "path": {"about": "Energies here are r²SCAN's with the quicker settings, over form A, which is the lowest with the final ones. These hops can be repeated without end, and each round advances the guest by 2.38 Å along [1 1 0] on average.", "forms": {"A": {"energy, eV": 0.0, "form": "The guest is on a site of Al, 0.15 Å from its centre. Empty site: Al (3.2 Å from the guest)."}, "B": {"energy, eV": 0.27, "form": "The guest is on a site of Al, 0.04 Å from its centre. Empty site: Al (4.7 Å from the guest)."}}, "hops": [{"from": "A", "to": "B", "in which": "an atom of Al moves 3.41 Å", "top, eV": 2.65}, {"from": "B", "to": "A", "in which": "an atom of Al moves 3.41 Å", "top, eV": 2.65}, {"from": "A", "to": "A", "in which": "the guest moves 3.07 Å", "top, eV": 1.91}]}, "notes_on_the_results": {"doubts": ["With the highest saddle the whole cell distorts (its far half by 0.11 Å), so that energy may depend much on the cell's size.", "A host atom's hop limits the path, and atoms can take wrong sites well under its top. Cycles with two host atoms on wrong sites weren't tried, so the barrier is an upper bound."]}, "run_times": ["r²SCAN relaxation of the perfect supercell, in our DFT code (108 atoms): 83 s on 16 vCPUs (AMD EPYC).", "r²SCAN single points at the full cutoff, on the fine mesh with a search for lower electronic states, and on the coarse mesh, in our DFT code, 6 runs (107 to 108 atoms): 26 to 38 s each on one H100.", "single points in PBEsol, RPBE, optB86b-vdW, in our DFT code, 4 runs (107 to 108 atoms): 11 to 24 s each on one H100.", "relaxations of a reference crystal or molecule in each functional, in our DFT code, 8 runs (1 to 6 atoms): 5 to 50 s each on 8 vCPUs (AMD EPYC, Intel Xeon, Intel Xeon 6975P-C).", "a search for forms and paths with the learned potential PET-OMat-S 1.0, which only proposes structures (107 atoms): 321 s on 8 vCPUs (AMD EPYC).", "a stretch of the search for the lowest path, which is many r²SCAN relaxations and elastic bands, in our DFT code (107 atoms): 62 s on one H100.", "a search for single sites' forms with the learned potential PET-OMat-S 1.0, which only proposes structures, 2 runs (107 to 108 atoms): 87 to 127 s each on 4 vCPUs (AMD EPYC, Intel Xeon).", "r²SCAN relaxations of one site, in our DFT code, 2 runs (107 to 108 atoms): 71 to 117 s each on 8 vCPUs (AMD EPYC, AMD EPYC 9755)."]}